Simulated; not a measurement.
{"formula": "Co4Ni4Pt5", "space_group": "I4/m", "property": "magnetocrystalline anisotropy and orbital moments", "method": {"name": "r²SCAN with spin–orbit coupling, in the projected form, by second variation, summed by tetrahedra, without the spins' canting", "program": "dft", "known_error": "On 20 ferromagnetic metals in our tests, given their measured structures and orders, it had the measured easy direction for 16 and the anisotropy constant within a factor of two for 10, but another order can reverse its sign. r²SCAN has no unique form for spins that can tilt. On 60 random magnets with small cells, in the DFT code but with smearing, older PAW data and coarser k-meshes, the spin–orbit part in its multicollinear form, which we trust less, differed from the projected form's by a median of 21%, and had the other sign for 6."}, "notes": ["The anisotropy field is 2K/M, the magnetic hardness is √(K/μ₀M²), and the bound on the energy product is for a coercivity as large as that field.", "The anisotropy is for 0 K, and includes the dipolar energy. We haven't tested the orbital moments against measurements.", "An element's sites are numbered as they come in the structure.", "The remaining notes are on the crystal's structure and ground state.", "r²SCAN puts the magnetic metals Cr, Fe and Co too low in energy beside many of their compounds, so one that has been made can seem unstable, most of all where that element is among its competing phases.", "r²SCAN can give a metal moments that are too large, or that the real one lacks, and can choose the wrong order."], "caution": "Some of these results are doubtful; see the notes after them.", "structure": {"cell": {"a": 9.418, "c": 3.726}, "sites": [["Co", "8h", 0.1618, 0.2344, 0], ["Ni", "8h", 0.0689, 0.6127, 0], ["Pt", "2a", 0, 0, 0], ["Pt", "8h", 0.293, 0.4643, 0]], "relaxed_in": "r²SCAN", "starting_structure": "a calculated one from the Alexandria database"}, "values": {"anisotropy_constant_MJ_per_m3": 0.51, "anisotropy_energy_meV_per_magnetic_atom": 0.065, "easy_axis": "c", "direction_is_clear_of_the_k_point_error": true, "anisotropy_field_T": 1.4, "magnetic_hardness_parameter": 0.85, "bound_on_the_energy_product_kJ_per_m3": 173, "spin_magnetisation_T": 0.93, "orbital_moments_μB": {"spins along c": {"Co": 0.068, "Ni": 0.043, "Pt1": 0.069, "Pt2": 0.1}, "spins along a": {"Co": 0.074, "Ni": 0.032, "Pt1": 0.074, "Pt2": 0.099}}}, "ground_state": {"method": "r²SCAN", "program": "dft", "energy_above_hull_meV_per_atom": 46, "magnetic_order": "ferromagnetic"}, "notes_on_the_results": {"notes": ["Spin–orbit coupling is added to the collinear state by second variation. In r²SCAN the spin moments within atomic spheres are Co 2.17, Ni 0.86, Pt1 0.35, Pt2 0.40 μB. The magnetic atoms are taken to be those of Co and Ni.", "The easy axis is c. Spins at right angles to it, along a, cost 0.065 meV per magnetic atom more, so K = 0.51 MJ/m³, to within about 0.10 from the k-points and how they are summed. Within the plane, a is easier than [110] by 0.016 meV per magnetic atom.", "In meV per magnetic atom, the energy along a less that along c is made of +0.0355 from spin–orbit coupling in second variation with smearing, +0.0251 from removing the smearing and +0.0046 from the dipolar fields between the atoms (without a sample's shape). Half the change in each element's spin–orbit energy is Co +0.0571, Ni +0.1622, Pt −0.2408. That splits what two elements cause together equally between them, and would add up to the first part if second order were exact. Here the shares add up to −0.0215, which is far from it, so they are at best a rough guide to which element causes the anisotropy.", "Orbital moments are means over a site's atoms, projected on orthogonalised (Löwdin) atomic orbitals, in second variation, and positive where parallel to the atom's spin.", "The elements' parts nearly cancel, so second variation may be far off a self-consistent result.", "The dipolar part is summed over the spin density of the run without spin–orbit coupling. It leaves out each atom's field on itself, taking an atom to be all the points that lie nearest to it. With touching spheres as the atoms, it would be +0.004 meV per magnetic atom, in place of +0.005.", "In its projected form, r²SCAN sees the spin density only along the direction that is being tested, so a tilt of the spins away from that direction has no exchange field. Symmetry lets the spins cant when they lie along some of these directions. The projected form leaves out the energy of that canting, which can exceed the whole anisotropy, and reverse its sign.", "By the DFT code's own check, second variation's spin–orbit part may be off even in sign, through terms of higher order in the coupling or too coarse a k-mesh.", "The finest k-mesh has 10,125 points. The directions' energies are summed on it by tetrahedra, which have no smearing but converge more slowly with the k-mesh. The density, the spin and orbital moments and the elements' shares have a Gaussian smearing of 0.1 eV. The PAW data and the cutoff, of 627 eV, are the defaults of the DFT code."]}, "run_times": {"this_property": ["r²SCAN single point (13 atoms, 375 k-points, spin-polarised): 90 s on 8 vCPUs (Intel Xeon).", "NumPy and SciPy, dipolar sum over the spin density: 7 s on 8 vCPUs (Intel Xeon).", "r²SCAN single point with force-theorem magnetic anisotropy, continued from the converged state, 2 runs (13 atoms, 375 k-points, spin-polarised): 14 min (3,000-point k-mesh for the non-self-consistent bands) and 35 min (10,125-point k-mesh for the non-self-consistent bands) on 8 vCPUs (Intel Xeon).", "Together these used 6.8 vCPU-hours."]}}